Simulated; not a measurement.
{"formula": "DyPtAl", "space_group": "Pnma", "property": "optical response and colour of a metal", "method": {"name": "r²SCAN", "program": "our DFT code", "known_error": "In our tests on 21 metals, its reflectance near 633 nm missed the measured one by 4 percentage points in the median, but by 19 to 28 in copper, TiN and AuAl₂, and in an earlier test by 38 in VN."}, "notes": ["The spectrum is that of independent particles, without local fields or spin–orbit coupling. The free electrons' damping isn't calculated, but taken as 0.1 eV. The transitions between bands are smeared by 0.1 eV, and their lifetimes, which would smooth peaks and dips, are left out.", "A reflectance is a flat surface's at normal incidence, and the colour is that of its mirror reflection in daylight. They and ε are means over polarisations. The film is free-standing and has that mean ε, and the sunlight is AM1.5G. The sphere is far smaller than the wavelength, and a value for a range is a mean over photon energy.", "The 4f electrons of Dy are held in the core, so every transition from or to them is missing.", "The lowest plasmon is taken as the first energy at which ε₁ rises through zero with an ε₂ under 2, or under 5 if that zero is sharp. The strongest peak of energy loss can lie far higher. Over 8 eV ε₁ often grazes zero, so the plasmon can be many eV wide, and another zero could have counted. Its energy hasn't been tested against measurement.", "The remaining notes are on the crystal's structure and ground state.", "Dy is calculated as trivalent, with its 4f electrons held in the core, so their moment and levels are left out. Its PAW file is pslibrary's, regenerated with an added f projector that was set by agreement with VASP.", "The ground state's values with spin–orbit coupling are our DFT code's without it, plus the changes that VASP finds in r²SCAN, since our DFT code can't add it with our PAW files that hold 4f electrons in the core."], "caution": "The crystal's structure or ground state is in some doubt; see the notes after the results.", "values": {"unscreened_plasma_energy_of_free_electrons_eV": 3.6, "least_unscreened_plasma_energy_over_polarisations_eV": 2.86, "polarisation_of_plasmon_and_onset": "along b", "lowest_plasmon_eV": 15.27, "interband_onset_eV": null, "reflectance_percent": {"450 nm": 50, "550 nm": 49, "633 nm": 57, "650 nm": 57}, "permittivity_at_633_nm": {"ε1": -3.2, "ε2": 15}, "interband_ε2": {"0.5 eV": 44, "0.75 eV": 44, "1 eV": 43, "1.25 eV": 35, "1.5 eV": 25, "2 eV": 15, "3 eV": 11, "5 eV": 7.0}, "plasmonic_quality_−ε1/ε2_at_633_nm": 0.21, "colour_CIELAB": {"L*": 77, "a*": 5, "b*": 1, "C*": 5}, "sunlight_absorbed_by_an_opaque_piece_percent": 41, "daylight_through_a_10_nm_film_percent": 31, "width_of_hyperbolic_range_eV": 0.0, "absorption_of_a_small_sphere_in_water_um2_per_um3": {"400 to 700 nm": 20, "700 to 1350 nm": 5.0}, "mean_interband_ε2_from_800_to_2500_nm": 38}, "structure": {"cell": {"a": 6.876, "b": 4.403, "c": 7.711}, "sites": [["Dy", "4c", 0.0296, 0.25, 0.1811], ["Pt", "4c", 0.2726, 0.25, 0.8833], ["Al", "4c", 0.1437, 0.25, 0.5638]], "relaxed_in": "r²SCAN", "starting_structure": "a calculated one from the Materials Project"}, "ground_state": {"method": "r²SCAN", "program": "our DFT code", "energy_above_hull_meV_per_atom": 0, "magnetic_order_without_4f_moments": "none"}, "notes_on_the_results": {"notes": ["The free electrons' plasma energy is 3.60 eV (3.9 along a, 3.9 along b and 2.9 along c). The plasmon is given for light polarised along b, where the crystal conducts best. That polarisation's ε₁ first rises through zero at 2.30 eV, but with an ε₂ of 8.2 that is too damped to count as a plasmon. The lowest zero that is sharp, or has little loss, is the plasmon at 15.27 eV.", "Up to 8 eV, the mean ε₂ of the transitions between bands has a local peak of 9.7 at 4.0 eV. For light polarised along b, the ε₂ of the transitions between bands is already over 1 at 0.3 eV, the lowest energy that is looked at, so no onset is given. A clear window, in which it stays under 1 just above the plasmon, is looked for only where the plasmon lies under 5 eV.", "At 633 nm, by axis, ε is −8.0 + 15i along a, −6.8 + 13i along b and 5.1 + 18i along c. Depending on the polarisation, it reflects 62% along a, 60% along b and 48% along c, a contrast of 14 points.", "The absorption of a small sphere of it in water has no strong, clear peak between 0.5 and 5 eV, but rises to 60 μm² per μm³ by 5 eV. The sphere's plasmon needs ε₁ near −3.5 and a small ε₂.", "From 1.47 eV to 5.40 eV, ε₁ is negative for one polarisation and positive for another, and that is the widest of several such stretches. But to count as hyperbolic it has to be larger in size than ε₂ in both, and no such range is 0.05 eV wide. Within that stretch it comes nearest at 2.20 eV, where ε is −6.6 + 12i along a, −2.0 + 8.1i along b and 7.6 + 19i along c.", "The remaining notes are on the crystal's structure and ground state.", "Learned potentials relaxed some other structures of this formula and put them higher, and DFT didn't calculate them, so one may still be lower."]}, "run_times": {"this_property": ["Our DFT code, r²SCAN single point with independent-particle optics (12 atoms, 240 k-points, 108 empty bands): 58 min on 4 vCPUs (AMD EPYC)."]}}